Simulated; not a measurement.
{"formula": "Ni12Pt2Si7", "space_group": "P-6", "property": "Bader charges", "method": {"name": "r²SCAN, with Bader's analysis of the density", "program": "our DFT code", "known_error": "In our tests on over 100 crystals, our DFT code's and VASP's mean charges of an element differed by 0.01 e in the median, and by about 0.3 e at most, in perchlorates, where our DFT code's match a calculation with all the electrons."}, "notes": ["Sites are numbered by element in the order of the structure's list, and are given only where an element's atoms differ by 0.05 e or more.", "A Bader charge is not an oxidation state: in a salt it's usually smaller, and in an alloy it also counts how the atoms share the space.", "Our own script averages the atoms' charges, and gives any maximum of the density on a bond between two like atoms of a non-metal or metalloid to those atoms.", "Electrons between the atoms, as in an electride, count as an atom's unless the density has a maximum there.", "The values leave out spin–orbit coupling."], "structure": {"cell": {"a": 9.887, "c": 2.794}, "sites": [["Ni", "3j", 0.1154, 0.4079, 0], ["Ni", "3j", 0.4085, 0.2422, 0], ["Ni", "3k", 0.0495, 0.7884, 0.5], ["Ni", "3k", 0.5156, 0.1003, 0.5], ["Pt", "1a", 0, 0, 0], ["Pt", "1d", "1/3", "2/3", 0.5], ["Si", "1e", "2/3", "1/3", 0], ["Si", "3j", 0.0874, 0.6235, 0], ["Si", "3k", 0.2448, 0.043, 0.5]], "relaxed_in": "r²SCAN", "starting_structure": "a calculated one from the Alexandria database"}, "values": {"mean_charges_e": {"Ni": -0.22, "Pt": -0.71, "Si": 0.57}, "charges_of_unlike_sites_e": {"Ni1": -0.22, "Ni2": -0.32, "Ni3": -0.23, "Ni4": -0.09, "Si1": 0.44, "Si2": 0.57, "Si3": 0.62}, "mean_basin_volumes_Å3": {"Ni": 10.8, "Pt": 17.1, "Si": 10.3}}, "ground_state": {"method": "r²SCAN", "program": "our DFT code", "energy_above_hull_meV_per_atom": 57, "magnetic_order": "none"}, "run_times": {"this_property": ["Our DFT code, r²SCAN single point with Bader charges (21 atoms, 450 k-points): 29 s on 16 vCPUs (AMD EPYC)."]}}